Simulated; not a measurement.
{"formula": "CaMgAg4In2", "space_group": "R-3m", "property": "orbital make-up of the electronic states", "method": {"name": "r²SCAN, with Löwdin's projections of the states", "program": "our DFT code", "known_error": "In our tests on 61 crystals, our DFT code and VASP agreed within 0.05 eV on a centre and 1 point on a share nine times in ten, but another choice of orbitals often changes a share by 10 to 60% of itself, and typically moves a centre by 0.1 eV, or by 0.3 for an early metal's d and 0.7 for a metal's p."}, "notes": ["Our DFT code projects the states on free atoms' orbitals, made orthogonal by Löwdin's method, and our own script averages over energy, so counts and shares are approximate.", "A shell's centre is the mean energy of the middle 80% of its filled states, over all its element's atoms, and its marks are the means around their 10% and 90% points. Its count includes its share of the bonds, so a formally empty shell has one too.", "Energies are from the Fermi level, and states are counted down to −12 eV, or −17 for In 5s and In 5p. A shell may have gaps between its marks, so its centre is a mean and needn't be a level. Weight in a distant band can pull a mark far out, and the centre too.", "Densities of states are of both spins, and are converged to about 5%, except beside narrow peaks and in dips. Those at the Fermi level are averaged over about 0.1 eV, so beside a steep edge they take in its tail.", "The rest of the states lies in shells that aren't named, such as most elements' outer s, or in no orbital, as between the atoms. Most metals' empty p shells aren't projected on, so their neighbours' counts and shares take in part of that weight.", "The empty d shell of Ca is projected on for the shares, and not for the counts.", "The d shell of Ca is wide enough to take in part of the neighbours' states, so its weight at the Fermi level can be too high.", "These states are calculated without spin–orbit coupling, which would split In 5p."], "structure": {"cell": {"a": 4.814, "c": 24.22}, "sites": [["Ca", "3a", 0, 0, 0], ["Mg", "3b", 0, 0, 0.5], ["Ag", "6c", 0, 0, 0.1302], ["Ag", "6c", 0, 0, 0.3862], ["In", "6c", 0, 0, 0.2513]], "relaxed_in": "r²SCAN", "starting_structure": "a calculated one from the Alexandria database"}, "values": {"filled_shells": {"Ag 4d": {"electrons_per_atom": 9.8, "centre_eV": -5.32, "lower_mark_eV": -5.9, "upper_mark_eV": -4.6}, "In 5s": {"electrons_per_atom": 1.5, "centre_eV": -5.85, "lower_mark_eV": -7.9, "upper_mark_eV": -1.6}, "In 5p": {"electrons_per_atom": 3.1, "centre_eV": -2.61, "lower_mark_eV": -5.9, "upper_mark_eV": -0.4}}, "states_at_the_fermi_level_per_eV_per_atom": 0.34, "mean_states_per_eV_per_atom_in_ranges_from_the_fermi_level": {"−1.5 to 0 eV": 0.32, "−0.3 to 0 eV": 0.32, "0 to 0.3 eV": 0.32, "0 to 1.5 eV": 0.28}, "shares_at_the_fermi_level_percent": {"In 5p": 48, "Ca 3d": 17, "Ag 4d": 7, "In 5s": 4, "the rest": 25}, "states_at_the_fermi_level_per_eV_per_atom_of_its_element": {"Ca 3d": 0.47, "Ag 4d": 0.046, "In 5s": 0.05, "In 5p": 0.65}}, "ground_state": {"method": "r²SCAN", "program": "our DFT code", "energy_above_hull_meV_per_atom": 62, "magnetic_order": "none"}, "notes_on_the_results": {"notes": ["Within 1.5 eV of the Fermi level the density of states, per eV and atom and averaged over about 0.1 eV, is highest (0.36) at the lower end of that range. Within 1.5 eV of the Fermi level it is lowest (0.23) at +1.25 eV."]}, "run_times": {"this_property": ["Our DFT code, r²SCAN single point with density of states, 2 runs (8 atoms, 9×9×9 k-mesh, 16×16×16 k-mesh for the density of states): 32 s each on 16 vCPUs (AMD EPYC).", "Of these, the runs added for the analysis of the shells (methods run: r²SCAN) used 8.5 vCPU-minutes.", "Of these, the runs added for the analysis of the Fermi level (methods run: r²SCAN) used 8.5 vCPU-minutes.", "A calculation may also rest on runs that weren't added for it."]}}